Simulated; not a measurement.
{"formula": "BiMnS2Cl", "space_group": "Pnma", "property": "infrared spectrum", "method": {"name": "r²SCAN, from the harmonic vibrations at Γ and the Born charges, with those charges from Berry phases, and with the electronic permittivity in PBEsol+U (U = 3.9 eV on Mn)", "program": "dft", "known_error": "In our tests of r²SCAN on 200 measured infrared and Raman lines of 41 crystals, half of the frequencies were within 1.6% and nine in ten within 7%, soft ones worst, but no intensity was compared with a measurement; none of those tests was on a magnet."}, "notes": ["By symmetry, the optical modes are 10Ag + 5B1g + 10B2g + 5B3g, seen in Raman spectra alone; 9B1u + 4B2u + 9B3u, seen in infrared spectra alone; and 5Au, seen in neither.", "Only a few kinds of bond are examined in naming a mode's motion, so it may also stretch others.", "The magnetic order has less symmetry than the atoms, and the modes are averaged over its domains, so any splitting that it causes is left out.", "The lines are at their harmonic, transverse frequencies. Stability away from Γ wasn't calculated. Intensities are areas, averaged over directions and for a mole of the formula as it's written. A relative one has the largest as 100, and is null where symmetry forbids the line. Brackets give the direction of the field that is absorbed. Only the main shares of the kinetic energy are given.", "The values leave out spin–orbit coupling.", "The remaining notes are on the crystal's structure and ground state.", "Without spin–orbit coupling, the gap in r²SCAN of a compound of Pb, Bi or Po can be far wider than the real one, as it is in PbTe and Bi₂Te₃.", "With spin–orbit coupling a gap in r²SCAN is usually too narrow, so it needn't be nearer the real one than the gap without.", "r²SCAN can choose the wrong magnetic order, or give one to a crystal that really has none."], "caution": "Some of these results are doubtful; see the notes after them.", "structure": {"cell": {"a": 9.417, "b": 3.889, "c": 12.356}, "sites": [["Bi", "4c", 0.1997, 0.25, 0.0316], ["Mn", "4c", 0.4988, 0.25, 0.7589], ["S", "4c", 0.252, 0.25, 0.6782], ["S", "4c", 0.447, 0.25, 0.3835], ["Cl", "4c", 0.0612, 0.25, 0.3858]], "relaxed_in": "r²SCAN", "starting_structure": "a measured one from the Crystallography Open Database"}, "values": {"infrared_active_lines": 22, "strongest_line_cm-1": 125, "its_intensity_km_per_mol": 795, "total_intensity_km_per_mol": 2265, "highest_polar_longitudinal_frequency_cm-1": 319, "lines": [{"frequency_cm-1": 37, "symmetry": "Au", "relative_intensity": null, "raman_active": false, "kinetic_energy": "Bi 90%"}, {"frequency_cm-1": 37, "symmetry": "B1g", "relative_intensity": null, "raman_active": true, "kinetic_energy": "Bi 95%"}, {"frequency_cm-1": 38, "symmetry": "B3g", "relative_intensity": null, "raman_active": true, "kinetic_energy": "Bi 96%"}, {"frequency_cm-1": 45, "symmetry": "B2g", "relative_intensity": null, "raman_active": true, "kinetic_energy": "Bi 84%"}, {"frequency_cm-1": 46, "symmetry": "B1u (∥ c)", "relative_intensity": 0, "raman_active": false, "kinetic_energy": "Bi 91%"}, {"frequency_cm-1": 50, "symmetry": "Ag", "relative_intensity": null, "raman_active": true, "kinetic_energy": "Bi 45%, S 21%, Mn 19%"}, {"frequency_cm-1": 56, "symmetry": "B3u (∥ a)", "relative_intensity": 0, "raman_active": false, "kinetic_energy": "Bi 59%, Cl 17%, S 17%"}, {"frequency_cm-1": 65, "symmetry": "B2u (∥ b)", "relative_intensity": 7, "raman_active": false, "kinetic_energy": "Mn 42%, Bi 35%, Cl 20%"}, {"frequency_cm-1": 67, "symmetry": "Ag", "relative_intensity": null, "raman_active": true, "kinetic_energy": "Bi 62%, Mn 28%"}, {"frequency_cm-1": 71, "symmetry": "B1g", "relative_intensity": null, "raman_active": true, "kinetic_energy": "Mn 76%, Cl 21%"}, {"frequency_cm-1": 72, "symmetry": "Au", "relative_intensity": null, "raman_active": false, "kinetic_energy": "Mn 67%, Cl 29%"}, {"frequency_cm-1": 76, "symmetry": "B3u (∥ a)", "relative_intensity": 6, "raman_active": false, "kinetic_energy": "Bi 33%, Mn 29%, Cl 25%"}, {"frequency_cm-1": 77, "symmetry": "B3g", "relative_intensity": null, "raman_active": true, "kinetic_energy": "Mn 78%, Cl 21%"}, {"frequency_cm-1": 77, "symmetry": "Ag", "relative_intensity": null, "raman_active": true, "kinetic_energy": "Bi 55%, Mn 24%"}, {"frequency_cm-1": 83, "symmetry": "B2g", "relative_intensity": null, "raman_active": true, "kinetic_energy": "Bi 76%"}, {"frequency_cm-1": 99, "symmetry": "B1u (∥ c)", "relative_intensity": 8, "raman_active": false, "kinetic_energy": "Cl 86%"}, {"frequency_cm-1": 107, "symmetry": "B3u (∥ a)", "relative_intensity": 0, "raman_active": false, "kinetic_energy": "Cl 52%, Bi 26%, Mn 21%"}, {"frequency_cm-1": 112, "symmetry": "B2g", "relative_intensity": null, "raman_active": true, "kinetic_energy": "Mn 44%, Cl 37%, Bi 15%"}, {"frequency_cm-1": 119, "symmetry": "B1u (∥ c)", "relative_intensity": 1, "raman_active": false, "kinetic_energy": "Mn 42%, Cl 40%"}, {"frequency_cm-1": 119, "symmetry": "B2g", "relative_intensity": null, "raman_active": true, "kinetic_energy": "Cl 86%"}, {"frequency_cm-1": 120, "symmetry": "Ag", "relative_intensity": null, "raman_active": true, "kinetic_energy": "Cl 55%, Mn 27%"}, {"frequency_cm-1": 125, "symmetry": "B2u (∥ b)", "relative_intensity": 100, "raman_active": false, "kinetic_energy": "S 79%, Mn 15%", "motion": "stretches Mn–S"}, {"frequency_cm-1": 128, "symmetry": "Au", "relative_intensity": null, "raman_active": false, "kinetic_energy": "S 66%, Cl 24%"}, {"frequency_cm-1": 130, "symmetry": "B3u (∥ a)", "relative_intensity": 10, "raman_active": false, "kinetic_energy": "Mn 63%, Cl 29%"}, {"frequency_cm-1": 136, "symmetry": "Ag", "relative_intensity": null, "raman_active": true, "kinetic_energy": "Mn 45%, Cl 43%"}, {"frequency_cm-1": 140, "symmetry": "B2u (∥ b)", "relative_intensity": 18, "raman_active": false, "kinetic_energy": "Cl 66%, Mn 27%", "motion": "stretches Mn–Cl"}, {"frequency_cm-1": 150, "symmetry": "B3g", "relative_intensity": null, "raman_active": true, "kinetic_energy": "Cl 71%, Mn 15%", "motion": "stretches Mn–Cl"}, {"frequency_cm-1": 151, "symmetry": "B1g", "relative_intensity": null, "raman_active": true, "kinetic_energy": "Cl 73%, Mn 18%", "motion": "stretches Mn–Cl"}, {"frequency_cm-1": 151, "symmetry": "Au", "relative_intensity": null, "raman_active": false, "kinetic_energy": "Cl 46%, S 29%, Mn 24%", "motion": "stretches Mn–Cl and Mn–S"}, {"frequency_cm-1": 154, "symmetry": "B1u (∥ c)", "relative_intensity": 61, "raman_active": false, "kinetic_energy": "Mn 52%, S 35%", "motion": "stretches Mn–S"}, {"frequency_cm-1": 165, "symmetry": "B3u (∥ a)", "relative_intensity": 12, "raman_active": false, "kinetic_energy": "Mn 45%, Cl 43%", "motion": "stretches Mn–Cl"}, {"frequency_cm-1": 172, "symmetry": "B1u (∥ c)", "relative_intensity": 0, "raman_active": false, "kinetic_energy": "Mn 43%, Cl 34%, S 21%"}, {"frequency_cm-1": 185, "symmetry": "B2g", "relative_intensity": null, "raman_active": true, "kinetic_energy": "Mn 44%, S 37%, Cl 18%", "motion": "stretches Mn–S"}, {"frequency_cm-1": 187, "symmetry": "B3g", "relative_intensity": null, "raman_active": true, "kinetic_energy": "S 85%", "motion": "stretches Mn–S"}, {"frequency_cm-1": 190, "symmetry": "Ag", "relative_intensity": null, "raman_active": true, "kinetic_energy": "Cl 44%, Mn 33%, S 21%", "motion": "stretches Mn–Cl and Mn–S"}, {"frequency_cm-1": 190, "symmetry": "B1g", "relative_intensity": null, "raman_active": true, "kinetic_energy": "S 91%", "motion": "stretches Mn–S"}, {"frequency_cm-1": 194, "symmetry": "B2g", "relative_intensity": null, "raman_active": true, "kinetic_energy": "S 58%, Mn 31%"}, {"frequency_cm-1": 208, "symmetry": "B1u (∥ c)", "relative_intensity": 0, "raman_active": false, "kinetic_energy": "S 43%, Mn 41%"}, {"frequency_cm-1": 212, "symmetry": "Ag", "relative_intensity": null, "raman_active": true, "kinetic_energy": "S 68%, Cl 23%"}, {"frequency_cm-1": 213, "symmetry": "B2g", "relative_intensity": null, "raman_active": true, "kinetic_energy": "Cl 44%, Mn 42%", "motion": "stretches Mn–Cl"}, {"frequency_cm-1": 225, "symmetry": "B3u (∥ a)", "relative_intensity": 3, "raman_active": false, "kinetic_energy": "S 88%"}, {"frequency_cm-1": 225, "symmetry": "B1g", "relative_intensity": null, "raman_active": true, "kinetic_energy": "S 94%"}, {"frequency_cm-1": 225, "symmetry": "Au", "relative_intensity": null, "raman_active": false, "kinetic_energy": "S 97%"}, {"frequency_cm-1": 227, "symmetry": "B3g", "relative_intensity": null, "raman_active": true, "kinetic_energy": "S 96%"}, {"frequency_cm-1": 233, "symmetry": "B2u (∥ b)", "relative_intensity": 7, "raman_active": false, "kinetic_energy": "S 94%"}, {"frequency_cm-1": 255, "symmetry": "B1u (∥ c)", "relative_intensity": 10, "raman_active": false, "kinetic_energy": "S 89%"}, {"frequency_cm-1": 261, "symmetry": "B3u (∥ a)", "relative_intensity": 18, "raman_active": false, "kinetic_energy": "S 78%"}, {"frequency_cm-1": 269, "symmetry": "Ag", "relative_intensity": null, "raman_active": true, "kinetic_energy": "S 93%"}, {"frequency_cm-1": 275, "symmetry": "B2g", "relative_intensity": null, "raman_active": true, "kinetic_energy": "S 92%", "motion": "stretches Mn–S"}, {"frequency_cm-1": 280, "symmetry": "B3u (∥ a)", "relative_intensity": 20, "raman_active": false, "kinetic_energy": "S 78%, Mn 15%", "motion": "stretches Mn–S"}, {"frequency_cm-1": 281, "symmetry": "Ag", "relative_intensity": null, "raman_active": true, "kinetic_energy": "S 83%", "motion": "stretches Mn–S"}, {"frequency_cm-1": 283, "symmetry": "B1u (∥ c)", "relative_intensity": 1, "raman_active": false, "kinetic_energy": "S 90%", "motion": "stretches Mn–S"}, {"frequency_cm-1": 288, "symmetry": "B2g", "relative_intensity": null, "raman_active": true, "kinetic_energy": "S 91%"}, {"frequency_cm-1": 299, "symmetry": "B2g", "relative_intensity": null, "raman_active": true, "kinetic_energy": "S 88%", "motion": "stretches Mn–S"}, {"frequency_cm-1": 305, "symmetry": "B1u (∥ c)", "relative_intensity": 2, "raman_active": false, "kinetic_energy": "S 90%"}, {"frequency_cm-1": 306, "symmetry": "Ag", "relative_intensity": null, "raman_active": true, "kinetic_energy": "S 89%", "motion": "stretches Mn–S"}, {"frequency_cm-1": 317, "symmetry": "B3u (∥ a)", "relative_intensity": 0, "raman_active": false, "kinetic_energy": "S 91%"}]}, "ground_state": {"method": "r²SCAN", "program": "dft", "energy_above_hull_meV_per_atom": 0, "magnetic_order": "antiferromagnetic"}, "notes_on_the_results": {"notes": ["Those differ slightly, which adds to the error of any difference between the runs, and can by itself fail a check.", "HSE06 gave no electronic permittivity. The response to a field didn't converge with the k-points of our usual mesh, and no finer one was run. So PBEsol stood in for HSE06, with a U of 3.9 eV on Mn. In our tests PBEsol+U's value was 8 to 34% above HSE06's in seven magnets, and 81% in one with a narrow gap, so it doesn't compare well with another crystal's in HSE06.", "The Born charges, as means over directions and each element's atoms, are 4.16 for Bi, 2.77 for Mn, −2.56 for S and −1.81 for Cl. A line's dipole needn't follow from the mean Born charges, since their principal values run from 2.98 to 5.68 for Bi, from 2.05 to 3.47 for Mn, from −3.39 to −1.36 for S and from −2.27 to −1.29 for Cl.", "The remaining notes are on the crystal's structure and ground state.", "The ground state's band edges weren't searched for again with spin–orbit coupling, so its gap with that may be too wide."]}, "run_times": {"this_property": ["r²SCAN finite-difference Γ-point phonons with their ground state (40 atoms, 24 k-points, spin-polarised): 29 min on 16 vCPUs (Intel Xeon).", "r²SCAN single point with Berry-phase polarisation, 31 runs (40 atoms, 36 k-points, spin-polarised): 33 s to 2.1 min each on 16 vCPUs, summing to 51 min.", "HSE06 single point (40 atoms, 6 k-points, spin-polarised): 1.8 min on 16 vCPUs (Intel Xeon).", "HSE06 DFPT permittivity and Born charges with their ground state (40 atoms, 6 k-points, spin-polarised): 97 min on 32 vCPUs (Intel Xeon).", "PBEsol+U single point (40 atoms, 12 k-points, spin-polarised): 42 s on 4 vCPUs (Intel Xeon 6975P-C).", "PBEsol+U single point (40 atoms, 54 k-points, spin-polarised): 31 s on 16 vCPUs (Intel Xeon).", "PBEsol+U single point with band energies, 2 runs (40 atoms, 54 k-points, spin-polarised): 35 s (bands at 27 k-points) and 84 s (bands at 56 k-points) on 16 vCPUs (Intel Xeon).", "PBEsol+U DFPT permittivity and Born charges with their ground state (40 atoms, 6 k-points, spin-polarised): 8.7 min on 16 vCPUs (Intel Xeon).", "PBEsol+U DFPT permittivity and Born charges with their ground state (40 atoms, 24 k-points, further k-points of its own for the field's response, spin-polarised): 4.2 min on 16 vCPUs (Intel Xeon).", "Together these used 78 vCPU-hours."]}}